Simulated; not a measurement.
{"molecule": "IrO2I2", "what": "The cross section and rate for the ionisation of diiododioxoiridium by electrons, with its polarisability, in the gas", "formula": "I2IrO2", "about": "Each species is calculated as one molecule in vacuum, in its lowest form found. Molecules are chosen to fill series, and some have never been made.", "series": ["The ions of MO2I2, in the gas", "The ions of IrO2X2, in the gas", "The ions of IrOₙI2, in the gas", "The ions of IrO2Iₙ, in the gas"], "method": {"structure": "The lowest form found of the neutral, a doublet, from starts that the learned potential OrbMol-v2 proposed. It was relaxed in ωB97X-D3(BJ), in PySCF.", "cross_section": "The binary-encounter-Bethe (BEB) model of Kim and Rudd (Phys. Rev. A 50, 3954), a formula with no fitted constant, on the binding and kinetic energies of Hartree–Fock orbitals from PySCF 2.15.1. Those are in def2-TZVP. The level with the largest share (70%) of the orbital that ωB97X-D3(BJ)'s ion lacks is moved to ωB97M-V's vertical ionisation energy, as is any that lies above that, and the others keep Hartree–Fock's energies, which are often too deep. The rates depend strongly on those levels, so they're rougher than the peak. It's the total over all the ions that a collision gives, but leaves out excitation followed by autoionisation. Orbitals of like energies are listed together. Atoms beyond Ne have that basis uncontracted, and SBKJC core potentials, after Huo and Kim (Chem. Phys. Lett. 319, 576). Ionisation from those cores is left out.", "on_G₀W₀'s_levels": "The same sum, on ωB97X-D3(BJ)'s orbitals in that basis, with their binding energies from PySCF's G₀W₀ (density-fitted, by analytic continuation), and with no level moved. Each estimates a band of the photoelectron spectrum, without spin–orbit coupling, though beyond about 20 eV a real band often breaks up into satellites. Levels that DFT puts deeper than 40 eV only keep DFT's energies, and are marked so. A level's make-up is Löwdin's, in the free atoms' orbitals. Each spin has levels of its own, which only roughly stand for the ion's multiplets.", "dipole_and_polarisability": "ωB97M-V without its VV10 term, in PySCF, with all electrons in x2c-TZVPPall and diffuse functions. The polarisability is the electronic part alone, from the dipole in small static fields."}, "checks_against_measurements": ["On 1 measured peak cross section of a transition metal's compound, BEB on Hartree–Fock's levels is off by 0.30 Å² (2.0%), but that is too few to judge. BEB on G₀W₀'s levels is off by 9.7%.", "The rates, and the cross sections away from the peak, aren't checked.", "On 23 measured first photoelectron bands of transition metals' compounds (mostly closed shells), G₀W₀ is off by a mean of 0.25 eV (2.6%) and at most 0.7 eV, which passes the limit of 5% that was set beforehand. Their deeper levels aren't checked.", "On 16 measured polarisabilities (of hydrides, halides, three metallocenes and OsO4), ωB97M-V is off by a mean of 0.31 Å³ (3.6%), which passes the limit of 6% that was set beforehand, as do its trends. It had no case like this one, so this counts as unchecked."], "doubts": ["Some of these results are doubtful; see the notes after them."], "vertical_ionisation_energy_eV": {"ωB97M-V": 9.27, "PBE0-D3(BJ)": 9.02, "r²SCAN-D4": 8.7, "B2GP-PLYP-D3(BJ)": 8.08, "CCSD(T)": 8.6}, "Hartree–Fock_orbitals_[binding_eV,kinetic_eV,electrons]": [[9.8, 20.8, 1], [10.1, 16.2, 1], [10.2, 19.5, 1], [10.4, 16.6, 1], [10.5, 30.0, 1], [10.6, 26.0, 1], [11.0, 19.7, 1], [11.3, 16.2, 2], [13.3, 21.6, 1], [13.7, 71.3, 1, "moved to the ionisation energy"], [13.8, 36.3, 2], [14.3, 30.6, 1], [14.6, 53.6, 1], [14.7, 61.8, 1], [15.7, 44.4, 1], [16.3, 51.0, 1], [16.4, 67.0, 1], [17.2, 58.3, 1], [18.2, 61.5, 2], [19.0, 61.1, 2], [19.7, 63.7, 2], [21.1, 60.4, 1], [24.4, 12.6, 1], [24.9, 12.4, 1], [25.0, 11.0, 1], [25.5, 11.0, 1], [34.2, 80.9, 1], [35.1, 76.6, 1], [38.4, 84.5, 2], [71.3, 60.2, 6], [118.9, 45.9, 2], [562.6, 794.7, 4]], "BEB_cross_section_Å²": {"10 eV": 0.0461, "12 eV": 1.12, "15 eV": 3.37, "20 eV": 6.97, "30 eV": 11.9, "50 eV": 15.5, "70 eV": 16.1, "100 eV": 15.5, "200 eV": 12.2, "500 eV": 7.21, "1000 eV": 4.38}, "its_peak": {"eV": 69, "Å²": 16.1}, "BEB_rate_coefficient_for_Maxwellian_electrons_m³_per_s": {"kT = 2 eV": {"value": 5.5e-16, "with_the_methods'_highest_and_lowest_ionisation_energies": [5.5e-16, 6.2e-16]}, "kT = 3 eV": {"value": 4.3e-15, "with_the_methods'_highest_and_lowest_ionisation_energies": [4.3e-15, 4.6e-15]}, "kT = 5 eV": {"value": 2.6e-14, "with_the_methods'_highest_and_lowest_ionisation_energies": [2.6e-14, 2.7e-14]}, "kT = 10 eV": {"value": 1.2e-13, "with_the_methods'_highest_and_lowest_ionisation_energies": [1.2e-13, 1.3e-13]}}, "on_G₀W₀'s_levels": {"G₀W₀_levels_[binding_eV,kinetic_eV,electrons,make-up]": [[9.2, 47.1, 1, "51% I 5p, 25% Ir 5d"], [9.6, 36.9, 2, "62% I 5p, 24% Ir 5d"], [9.9, 18.2, 2, "94% I 5p"], [10.2, 17.4, 1, "94% I 5p"], [10.5, 45.5, 1, "47% I 5p, 37% O 2p"], [10.8, 21.6, 2, "84% I 5p"], [11.7, 34.6, 1, "49% I 5p, 48% O 2p"], [12.1, 39.2, 2, "47% O 2p, 44% I 5p"], [12.2, 60.2, 1, "89% O 2p"], [12.6, 41.1, 1, "42% I 5p, 37% O 2p"], [12.6, 63.0, 1, "92% O 2p"], [13.2, 25.5, 2, "54% I 5p"], [14.0, 45.3, 1, "58% Ir 5d"], [14.5, 56.0, 2, "53% Ir 5d, 34% O 2p"], [14.6, 51.4, 1, "58% Ir 5d, 38% O 2p"], [14.6, 54.4, 1, "51% O 2p, 39% Ir 5d"], [15.7, 60.3, 2, "48% O 2p, 42% Ir 5d"], [16.0, 55.4, 1, "58% Ir 5d, 40% O 2p"], [16.1, 61.2, 2, "49% O 2p, 41% Ir 5d"], [21.7, 12.6, 2, "93% I 5s"], [22.2, 11.3, 2, "88% I 5s"], [28.8, 83.3, 1, "86% O 2s"], [29.5, 81.7, 2, "82% O 2s"], [30.3, 80.4, 1, "79% O 2s"], [63.8, 60.9, 4, "98% Ir 5p", "DFT's"], [64.8, 60.3, 2, "97% Ir 5p", "DFT's"], [107.4, 46.9, 2, "98% Ir 5s", "DFT's"], [525.2, 793.9, 4, "100% O 1s", "DFT's"]], "BEB_cross_section_Å²": {"10 eV": 0.107, "12 eV": 1.27, "15 eV": 3.86, "20 eV": 8.15, "30 eV": 13.7, "50 eV": 17.7, "70 eV": 18.4, "100 eV": 17.7, "200 eV": 13.9, "500 eV": 8.15, "1000 eV": 4.94}, "its_peak": {"eV": 70, "Å²": 18.4}, "BEB_rate_coefficient_for_Maxwellian_electrons_m³_per_s": {"kT = 2 eV": 6.5e-16, "kT = 3 eV": 5e-15, "kT = 5 eV": 3e-14, "kT = 10 eV": 1.4e-13}, "agreement": "Its first level, at 9.25 eV, is 1% below ωB97M-V's vertical ionisation energy without its spin–orbit shift. Its peak is 14% above that on Hartree–Fock's levels, and its rate at kT = 3 eV is 17% above theirs."}, "in_ωB97M-V": {"dipole_moment_D": 1.79, "mean_polarisability_Å³": 17.0}, "atoms_in_ωB97X-D3(BJ)_Å": "Ir 0.000 0.000 0.000; O 1.483 -0.608 -0.587; O -1.221 0.648 -1.001; I -1.022 -1.678 1.592; I 0.449 1.592 1.913", "notes_on_the_results": {"doubts": ["ωB97M-V is 0.68 eV from CCSD(T) for the vertical ionisation energy, so the main value is unsure.", "CCSD(T) is unsure, since its triples move it by 0.63 eV for the vertical ionisation energy.", "The double hybrid lies 0.61 eV outside the other functionals' range for the vertical ionisation energy. Either side may be wrong, as where one determinant describes a species badly.", "In the reference determinant of B2GP-PLYP-D3(BJ), IrO2I2 is a mixture of spins (⟨S²⟩ is 1.01, against 0.75 for a pure doublet), which makes B2GP-PLYP-D3(BJ) less sure."]}, "run_times": ["ωB97X-D3(BJ) relaxations of a neutral species, with its vibrations, and its single points in four functionals and with spin–orbit coupling, and its ions at that structure, its Hartree–Fock orbitals and its dipole in small fields, in PySCF (5 atoms): 1,606 s on 8 vCPUs (AMD EPYC).", "ωB97X-D3(BJ) single points of a neutral and its cation, with the neutral's Hartree–Fock orbitals and G0W0 levels, in PySCF (5 atoms): 104 s on 8 vCPUs (Intel Xeon)."]}